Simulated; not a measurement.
{"material": "amorphous Si₅₁B₂₅Zr₁₇Ca₇ oxynitride with 26% N", "family": "silicate glasses and oxynitrides", "design": {"base": "Si", "second": "Ca", "second_percent": 7, "third": "Zr", "third_percent": 17, "fourth": "B", "fourth_percent": 25, "nitrogen": 26}, "nominal_atomic_percent": {"B": 9.63, "Ca": 2.7, "N": 15.99, "O": 45.51, "Si": 19.64, "Zr": 6.55}, "method": "One cell of this glass, which learned potentials quenched from the melt and DFT then relaxed. One cell's values scatter about the glass's. Springs kept the hot anions from pairing. So fast a quench leaves more disorder than a real glass has, and the composition may really crystallise or unmix. VASP then calculated the cells in r²SCAN+rVV10 at one k-point, without spin. A cell counts as relaxed if no force is over 0.15 eV/Å. A learned potential proposes how the ions follow a strain or a field, and directions in which it slides are pinned. That can leave one cell's modulus a fifth too high. The moduli are Voigt's averages, an upper bound. Neighbours are counted within 1.32 times the cation's usual distance to its three nearest anions, and their means are over the cations. The mean bond length averages each kind of bond's median. The formation energy is from the elements' crystals and molecules, whose runs had their own cutoff and k-meshes, with no correction. The electrons' responses are plain r²SCAN's. The spectrum is of independent electrons on a finer mesh, with the empty bands raised by HSE06's shift. Tauc's line is fitted where α is 30,000 to 200,000 per cm, and no gap is given where it ends well below the cells' lowest transitions. The index is at 633 nm, from ε∞ in a finite field, with that spectrum's dispersion.", "check_against_measurements": {"summary": "Against measurements on dense films and bulk glasses of oxides and oxynitrides, this method's mean error, and its root-mean-square error in a change, were: density 1% low and 5% (45 cases); Young's modulus 18% low and 21% (29 cases); index 1% high and 3% (34 cases); dielectric constant κ 3% low and 37% (76 cases); Tauc gap 13% low and 23% (31 cases, and 1 with no value). Over amorphous materials of all sorts, they were 1% high and 2% for 50 bond lengths, and 1% high and 13% for 53 coordination numbers. No formation energy or thermal conductivity was compared.", "properties": {"density": {"bar": "met", "least_change_taken_as_resolved": "12%"}, "Young's modulus": {"bar": "missed, with an error in a change of 21% (23% among films), against a bar of 11% and 64% for predicting no change", "least_change_taken_as_resolved": "26%"}, "refractive index": {"bar": "missed, with an error in a change of 4.1% among films, against a bar of 3.5% and 19% for predicting no change", "least_change_taken_as_resolved": "7%"}, "dielectric constant κ": {"bar": "missed, with an error in a change of 37% (45% among films), against a bar of 15% and 90% for predicting no change", "least_change_taken_as_resolved": "57%"}, "Tauc gap": {"bar": "missed, with an error in a change of 23%, against a bar of 9% and 39% for predicting no change", "least_change_taken_as_resolved": "26%"}, "mean bond length": {"bar": "missed, with an error in a change of 2.7% among films, against a bar of 2% and 22% for predicting no change", "least_change_taken_as_resolved": "4%"}, "mean coordination number": {"bar": "missed, with an error in a change of 13% (15% among films), against a bar of 10% and 69% for predicting no change", "least_change_taken_as_resolved": "17%"}}}, "caution": "Some of these results are doubtful; see the notes after them.", "atoms_in_the_cell": {"B": 9, "Ca": 3, "N": 17, "O": 45, "Si": 20, "Zr": 7}, "density_g_per_cm3": 3.073, "youngs_modulus_gpa": 95.317, "mean_coordination": 4.256, "mean_bond_length_angstrom": 1.843, "formation_energy_ev_per_atom": -2.435, "static_dielectric_constant": 7.506, "refractive_index": 1.791, "tauc_gap_ev": 4.258, "bulk_modulus_gpa": 75.519, "shear_modulus_gpa": 36.955, "electronic_dielectric_constant": 3.123, "hse06_gap_between_levels_at_gamma_ev": 3.899, "failures": [], "structure_from_the_learned_potential": {"cubic_cell_side_angstrom": 10.88, "positions_angstrom": {"B": [[7.279, 0.711, 0.608], [3.026, 9.082, 10.197], [8.533, 0.051, 5.869], [3.769, 10.677, 6.065], [6.483, 5.391, 10.784], [6.612, 4.506, 2.208], [10.598, 6.029, 0.969], [4.789, 1.328, 5.765], [9.062, 0.076, 8.195]], "Ca": [[10.351, 8.478, 1.888], [2.956, 9.044, 3.743], [2.403, 2.762, 5.952]], "N": [[3.867, 8.264, 9.657], [10.122, 6.178, 2.29], [1.716, 4.543, 1.896], [7.689, 3.663, 2.048], [6.306, 10.767, 1.007], [2.427, 1.72, 1.243], [4.783, 0.049, 5.06], [3.795, 7.029, 5.061], [2.17, 9.987, 10.753], [7.55, 9.875, 5.89], [6.8, 9.229, 3.097], [5.742, 5.597, 6.683], [3.921, 0.967, 6.945], [10.023, 2.911, 2.584], [3.944, 1.346, 9.682], [5.188, 2.689, 5.496], [8.289, 9.831, 8.664]], "O": [[8.142, 8.839, 0.581], [2.924, 5.224, 6.902], [9.298, 3.241, 9.37], [5.526, 8.112, 0.944], [10.166, 4.898, 5.444], [8.4, 6.367, 7.235], [0.643, 9.689, 3.422], [2.771, 9.716, 6.069], [10.381, 9.491, 10.459], [0.039, 4.965, 8.241], [7.198, 7.302, 5.057], [5.615, 10.219, 8.21], [8.227, 1.442, 0.241], [2.3, 1.65, 4.076], [0.131, 9.727, 6.019], [9.97, 5.299, 0.013], [3.812, 10.763, 2.557], [1.273, 7.597, 6.809], [6.231, 1.755, 8.153], [5.964, 4.539, 3.448], [4.611, 2.245, 2.91], [5.802, 6.285, 9.994], [10.674, 2.742, 6.674], [1.286, 1.039, 9.807], [2.142, 2.946, 8.214], [9.398, 0.266, 4.805], [3.565, 6.277, 0.495], [4.663, 3.779, 8.514], [8.488, 3.029, 4.85], [2.917, 3.75, 10.538], [10.235, 0.483, 8.788], [0.915, 6.797, 0.631], [2.638, 6.851, 2.759], [1.279, 9.679, 8.337], [8.722, 0.751, 7.042], [0.403, 3.062, 10.874], [6.436, 8.012, 7.48], [6.104, 5.316, 1.221], [1.469, 5.501, 4.633], [8.229, 3.883, 7.197], [7.462, 1.371, 3.29], [9.269, 8.703, 4.109], [3.571, 4.395, 4.171], [7.496, 4.669, 10.239], [9.086, 7.338, 9.571]], "Si": [[1.392, 9.186, 6.837], [4.196, 6.049, 6.327], [4.686, 7.244, 10.696], [0.634, 10.391, 9.642], [2.227, 6.067, 1.339], [6.997, 6.765, 6.591], [8.455, 2.691, 3.238], [6.705, 9.119, 1.379], [2.684, 0.764, 10.717], [7.644, 8.748, 4.502], [3.122, 1.358, 2.758], [4.906, 3.473, 3.983], [10.388, 9.866, 4.529], [4.939, 0.805, 8.369], [8.905, 8.849, 9.964], [1.813, 3.28, 0.784], [6.94, 9.527, 7.55], [2.957, 5.94, 4.105], [9.39, 3.583, 6.073], [3.446, 3.021, 9.204]], "Zr": [[6.2, 3.52, 7.241], [10.854, 4.664, 3.297], [9.169, 3.395, 0.564], [0.149, 2.602, 8.753], [0.92, 5.716, 6.649], [9.016, 5.398, 8.92], [5.863, 0.269, 3.183]]}}, "structure_relaxed_by_dft": {"cubic_cell_side_angstrom": 10.868, "positions_angstrom": {"B": [[7.289, 0.733, 0.629], [2.975, 9.058, 10.119], [8.605, 0.024, 5.871], [3.758, 10.626, 6.056], [6.449, 5.395, 10.775], [6.569, 4.502, 2.227], [10.574, 6.04, 0.965], [4.758, 1.318, 5.753], [8.996, 0.133, 8.212]], "Ca": [[10.402, 8.515, 1.782], [3.008, 9.042, 3.726], [2.266, 2.639, 5.99]], "N": [[3.828, 8.255, 9.575], [10.14, 6.192, 2.302], [1.724, 4.567, 1.923], [7.66, 3.663, 2.101], [6.296, 10.799, 1.013], [2.392, 1.717, 1.25], [4.771, 0.029, 5.05], [3.831, 7.03, 5.079], [2.121, 9.978, 10.661], [7.591, 9.861, 5.838], [6.717, 9.216, 3.079], [5.793, 5.56, 6.652], [3.866, 0.943, 6.923], [10.013, 2.945, 2.595], [3.921, 1.336, 9.667], [5.159, 2.678, 5.496], [8.238, 9.845, 8.634]], "O": [[8.11, 8.871, 0.57], [2.969, 5.158, 6.863], [9.26, 3.247, 9.393], [5.479, 8.162, 0.881], [10.214, 4.85, 5.484], [8.442, 6.354, 7.194], [0.7, 9.659, 3.343], [2.768, 9.653, 6.05], [10.346, 9.469, 10.376], [0.032, 4.921, 8.255], [7.252, 7.272, 5.0], [5.573, 10.181, 8.131], [8.268, 1.439, 0.282], [2.296, 1.596, 4.082], [0.182, 9.177, 5.863], [9.929, 5.328, 0.013], [3.82, 10.755, 2.515], [1.506, 7.516, 7.223], [6.195, 1.717, 8.113], [5.898, 4.544, 3.455], [4.573, 2.261, 2.916], [5.779, 6.291, 9.972], [10.694, 2.687, 6.692], [1.24, 1.088, 9.832], [2.151, 2.977, 8.235], [9.602, 0.198, 4.921], [3.54, 6.296, 0.469], [4.696, 3.781, 8.533], [8.492, 2.995, 4.888], [2.937, 3.744, 10.563], [10.137, 0.565, 8.85], [0.911, 6.809, 0.62], [2.667, 6.882, 2.752], [1.182, 9.91, 8.175], [8.692, 0.776, 7.03], [0.396, 3.13, 0.023], [6.448, 7.989, 7.406], [6.072, 5.315, 1.228], [1.433, 5.684, 4.661], [8.253, 3.873, 7.219], [7.53, 1.321, 3.318], [9.225, 8.74, 3.931], [3.495, 4.403, 4.187], [7.463, 4.664, 10.236], [9.003, 7.333, 9.551]], "Si": [[1.435, 9.068, 6.858], [4.24, 6.023, 6.319], [4.65, 7.262, 10.641], [0.578, 10.442, 9.587], [2.225, 6.09, 1.345], [7.04, 6.74, 6.535], [8.458, 2.688, 3.265], [6.661, 9.144, 1.361], [2.653, 0.767, 10.702], [7.63, 8.737, 4.434], [3.108, 1.346, 2.744], [4.842, 3.484, 4.01], [10.438, 9.733, 4.472], [4.893, 0.778, 8.341], [8.844, 8.85, 9.926], [1.811, 3.301, 0.813], [6.924, 9.514, 7.485], [2.948, 5.981, 4.118], [9.414, 3.548, 6.099], [3.463, 3.035, 9.213]], "Zr": [[6.216, 3.494, 7.24], [10.842, 4.696, 3.341], [9.131, 3.424, 0.589], [0.149, 2.65, 8.8], [0.994, 5.716, 6.721], [8.989, 5.389, 8.909], [5.859, 0.299, 3.2]]}}, "notes_on_the_results": {"known_limit": "Over the 6 cells of amorphous Si₅₁B₂₅Zr₁₇Ca₇ oxynitride with 26% N, 8 of the 58 B atoms have only two neighbours. The learned potential's fast quench often leaves such atoms, so boron's coordination here, and the properties that depend on it, needn't be a real glass's."}, "run_times": ["melt and quench on the learned potential PET-MAD-S 1.6 (with VASP's single points, to correct its pressure), 6 runs (96 to 102 atoms): 5,821 to 9,539 s each on 4 vCPUs (AMD EPYC).", "r²SCAN+rVV10 relaxation in VASP, 6 runs (96 to 102 atoms): 322 to 1,613 s each on 16 vCPUs (AMD EPYC, Intel Xeon).", "r²SCAN response to a field in VASP, 4 runs (96 to 101 atoms): 1,048 to 1,627 s each on 16 vCPUs (AMD EPYC).", "r²SCAN response to a field in VASP (again, by damped steps, as the Born charges had missed their sum rule), 2 runs (99 to 101 atoms): 2,214 to 2,622 s each on 16 vCPUs (AMD EPYC).", "r²SCAN+rVV10 force constants in VASP, 4 runs (96 to 101 atoms): 455 to 921 s each on 16 vCPUs (AMD EPYC).", "r²SCAN+rVV10 elastic constants in VASP, 6 runs (96 to 102 atoms): 820 to 1,404 s each on 16 vCPUs (AMD EPYC, Intel Xeon).", "HSE06 levels in VASP, 4 runs (96 to 101 atoms): 164 to 204 s each on 16 vCPUs (AMD EPYC).", "r²SCAN optical spectrum in VASP, 4 runs (96 to 101 atoms): 572 to 901 s each on 16 vCPUs (AMD EPYC, Intel Xeon)."]}